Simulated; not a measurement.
{"formula": "Zr2Sb", "space_group": "I4/mmm", "property": "phonon-limited electrical resistivity", "method": {"name": "Harmonic phonons and their coupling to the electrons by linear response in r²SCAN, without spin–orbit coupling, and then the Boltzmann equation, whose result our own script scales to the converged plasma energy", "program": "dft", "known_error": "In our tests it gave 0.35 to 1.6 times the measured resistivities of 37 compounds, and typically 0.85 times."}, "notes": ["The mesh of phonons stands for a supercell 12 Å wide. The electrons' smearing of 0.4 eV, with which the phonons were calculated, can hide a weak charge-density wave. For the sums over the Fermi surface, the phonons and their coupling were interpolated onto a much denser mesh.", "The resistivity that is given without an axis is the inverse of the conductivity's mean over directions, the mean free path is a mean too, and the plasma energy a root mean square."], "caution": "Some of these results are doubtful; see the notes after them.", "structure": {"cell": {"a": 4.134, "c": 15.928}, "sites": [["Zr", "4c", 0, 0.5, 0], ["Zr", "4e", 0, 0, 0.1769], ["Sb", "4e", 0, 0, 0.3614]], "relaxed_in": "r²SCAN", "starting_structure": "a calculated one from the Materials Project"}, "values": {"resistivity_300K_microohm_cm": 37, "resistivity_by_axis_300K_microohm_cm": {"a": 30, "c": 68}, "resistivity_rise_300K_percent_per_K": 0.36, "resistivity_77K_microohm_cm": 6.2, "resistivity_of_8nm_wire_along_best_of_three_axes_300K_microohm_cm": 48, "current_weighted_mean_free_path_300K_nm": 5.4, "drude_lifetime_300K_fs": 9.9, "electronic_thermal_conductivity_by_wiedemann_franz_300K_W_per_m_K": 20, "plasma_energy_eV": 3.7, "plasma_energy_by_axis_eV": {"a": 4.1, "c": 2.5}, "root_mean_square_fermi_speed_1e6_m_per_s": 0.45, "states_of_both_spins_at_fermi_level_per_eV_per_atom": 0.59, "electron_phonon_coupling_lambda": null, "transport_electron_phonon_coupling": 0.44, "phonon_energy_below_which_half_of_the_transport_coupling_lies_meV": 16, "phonon_energy_below_which_half_of_the_resistivity_at_77K_lies_meV": 12}, "ground_state": {"method": "r²SCAN", "program": "dft", "energy_above_hull_meV_per_atom": 0, "magnetic_order": "none"}, "notes_on_the_results": {"notes": ["The density of states is averaged over much less than 0.1 eV, and a mean over that range differs from it.", "In μΩ cm, the resistivity is 1207 times the transport coupling, λ_tr, over the square of the plasma energy in eV, times 0.96 for how fully 300 K excites the phonons, and times 0.96 for the rest: the current favours the states that scatter least, and the bands change within kT of the Fermi level. The rise with temperature and the value at 77 K are by Ziman's formula, which at 77 K lay 10 to 80% above the full Boltzmann equation in our tests.", "The wire is a square one along a, the best of three directions at right angles, whose walls scatter every electron diffusely. Wires in other directions may differ: in our two tests on cubic metals, they gave up to 7% more in NiAl, and about twice as much in ReO₃.", "The mean free path isn't scaled to the converged plasma energy, and its convergence with the mesh for the Fermi surface wasn't checked. With an eighth of the points on the mesh for the Fermi surface, the resistivity comes out within 1%, and the wire's differs by 3%. The density of states on the mesh for the Fermi surface is 4% above the converged one, so λ is probably about as much too high. The figure that is given for the states at the Fermi level is the converged one, and not the mesh's. There were 2 runs, in which the phonons' mesh, the k-points and the Fermi surface's mesh stood for supercells of the following widths. At 12, 36 and 95 Å, the Fermi surface wasn't well resolved, and λ was 0.48. The run at 12, 36 and 142 Å gave this result. The phonons' own mesh wasn't refined. The phonons were calculated directly at none of the wavevectors that would double the primitive cell, so an instability there could be missed.", "λ comes out at 0.43, but isn't among the values, since it isn't shown to be converged with the meshes.", "The calculation of its superconductivity also tried meshes that this one didn't, and came to λ = 0.42."]}, "run_times": {"this_property": ["r²SCAN single point, 2 runs (6 atoms): 7 s (64 k-points) and 15 s (800 k-points) on 4 vCPUs (AMD EPYC).", "r²SCAN relaxation (6 atoms, 400 k-points, 3 steps): 20 s on 4 vCPUs (AMD EPYC).", "r²SCAN DFPT electron–phonon coupling with its ground state, Boltzmann resistivity and Eliashberg equations (6 atoms, 243 k-points, 9-point q-mesh, 4,608-point fine k- and q-mesh): 42 min on 16 vCPUs (AMD EPYC).", "r²SCAN DFPT electron–phonon coupling with its ground state, Boltzmann resistivity and Eliashberg equations (6 atoms, 243 k-points, 9-point q-mesh, 15,552-point fine k- and q-mesh): 18 min on 60 vCPUs (AMD EPYC).", "Together these used 29 vCPU-hours."]}}